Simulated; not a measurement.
{"formula": "CsCaH3", "space_group": "Pm-3m", "property": "elastic stiffness", "method": {"name": "r²SCAN, from the stresses under strains of about 1% with the atoms relaxed, at 0 K", "program": "dft", "known_error": "In our tests of r²SCAN on semiconductors and insulators without moments, the bulk modulus was typically 6% from the measured one (167 crystals), and the shear modulus 4%, mostly too high (57)."}, "notes": ["The constants are the independent ones, in Voigt's notation.", "The first three moduli are a polycrystal's, as Hill's means of Reuss's and Voigt's bounds, and they give the sound speeds and the Debye temperature. The hydrostatic bulk modulus is a single crystal's, in the limit of zero pressure. The minimum conductivity is Cahill's estimate of what vibrations alone would carry in the same solid fully disordered, at high temperature, and isn't the crystal's.", "An elastically stable crystal can still have unstable vibrations.", "The remaining notes are on the crystal's structure and ground state.", "The gap in r²SCAN is typically 20 to 30% too narrow, by our tests."], "caution": "The crystal's structure or ground state is in some doubt; see the notes after the results.", "structure": {"cell": {"a": 4.603}, "sites": [["Cs", "1a", 0, 0, 0], ["Ca", "1b", 0.5, 0.5, 0.5], ["H", "3c", 0, 0.5, 0.5]], "relaxed_in": "r²SCAN", "starting_structure": "a calculated one from the Materials Project"}, "values": {"bulk_modulus_GPa": 24.8, "shear_modulus_GPa": 20.8, "young_modulus_GPa": 48.7, "poisson_ratio": 0.17, "elastically_stable": true, "elastic_constants_GPa": {"C11": 51.9, "C12": 11.3, "C44": 21.0}, "density_g_per_cm3": 3.0, "hydrostatic_bulk_modulus_GPa": 24.8, "bulk_modulus_bounds_GPa": [24.8, 24.8], "shear_modulus_bounds_GPa": [20.8, 20.8], "universal_anisotropy_index": 0.0, "bulk_over_shear_modulus": 1.2, "young_moduli_along_x_y_z_GPa": [47.9, 47.9, 47.9], "linear_compressibilities_along_x_y_z_per_TPa": [13.4, 13.4, 13.4], "longitudinal_sound_speed_km_per_s": 4.19, "transverse_sound_speed_km_per_s": 2.63, "mean_sound_speed_km_per_s": 2.9, "debye_temperature_K": 320, "minimum_lattice_thermal_conductivity_W_per_m_K": 0.73}, "ground_state": {"method": "r²SCAN", "program": "dft", "energy_above_hull_meV_per_atom": 6, "magnetic_order": "none"}, "notes_on_the_results": {"notes": ["The remaining notes are on the crystal's structure and ground state.", "Learned potentials relaxed some other structures of this formula and put them higher, and DFT didn't calculate them, so one may still be lower."]}, "run_times": {"this_property": ["r²SCAN relaxation in a fixed cell for the elastic constants, 2 runs (5 atoms, 256 k-points, 1 step): 7 s each on 4 vCPUs (Intel Xeon)."]}}